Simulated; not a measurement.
{"formula": "La3Pd2AgIn3", "space_group": "P-62m", "property": "electric field gradients and quadrupole couplings", "method": {"name": "r²SCAN", "program": "our DFT code", "known_error": "In our tests on 74 crystals, 83 quadrupole couplings of various elements lay typically 10% from the measured ones, and within 25% four times in five, though small ones can be far off."}, "notes": ["The gradients are for atoms at rest. Vzz is the tensor's principal value of largest size. A coupling is the size of eQVzz/h, for the isotope's tabulated quadrupole moment Q (Stone, IAEA, INDC(NDS)-0833, 2021).", "Spin–orbit coupling is left out, which can move the gradients at and beside In. In our tests it moved some heavy elements' by next to nothing, and Bi's in Bi₂Se₃ by over half.", "The gradient at Pd is what is left of large parts that cancel. In our repeats of gradients over 0.3 × 10²¹ V/m² that passed our other checks, our DFT code's and VASP's sizes differed by over a quarter at 3 of 36 sites of Pd and 12 of 55 of Pt."], "caution": "Some of these results are doubtful; see the notes after them.", "values": {"sites": {"La": {"Vzz_1e21_V_per_m2": -5.12, "asymmetry": 0.23, "isotope": "139La", "quadrupole_coupling_size_MHz": 25.5, "highest_NQR_line_MHz": 5.44}, "Pd": {"Vzz_1e21_V_per_m2": 16.9, "asymmetry": 0.0, "isotope": "105Pd", "quadrupole_coupling_size_MHz": 270, "highest_NQR_line_MHz": 81.0}, "Ag": {"Vzz_1e21_V_per_m2": 1.62, "asymmetry": 0.0}, "In": {"Vzz_1e21_V_per_m2": -8.36, "asymmetry": 0.32, "Vzz_axis": "at right angles to c", "isotope": "115In", "quadrupole_coupling_size_MHz": 156, "highest_NQR_line_MHz": 25.8}}}, "structure": {"cell": {"a": 7.889, "c": 4.131}, "sites": [["La", "3f", 0.4178, 0, 0], ["Pd", "2d", "1/3", "2/3", 0.5], ["Ag", "1a", 0, 0, 0], ["In", "3g", 0.7466, 0, 0.5]], "relaxed_in": "r²SCAN", "starting_structure": "a calculated one from the Open Quantum Materials Database"}, "ground_state": {"method": "r²SCAN", "program": "our DFT code", "energy_above_hull_meV_per_atom": 0, "magnetic_order": "none"}, "notes_on_the_results": {"notes": ["By Löwdin's projections, In's p orbital along the axis of Vzz holds 0.86 electrons, and the two across it 0.74 each on average. These counts move charge from anions to cations, so they compare only between sites with like neighbours, and to about 0.03 electron. In our tests an imbalance of under 0.2 electron followed the gradient poorly.", "At La, Pd and Ag, a coarser mesh of k-points may change the gradient by up to a quarter, or by 0.04 × 10²¹ V/m² where it is small."]}, "run_times": {"this_property": ["Our DFT code, r²SCAN single point with electric field gradients (9 atoms, 2,420 k-points): 31 s on 16 vCPUs (AMD EPYC).", "Our DFT code, r²SCAN single point with electric field gradients (9 atoms, 1,024 k-points): 50 s on 4 vCPUs (AMD EPYC).", "Our DFT code, r²SCAN single point (9 atoms, 588 k-points): 42 s on 4 vCPUs (AMD EPYC).", "Together these used 14 vCPU-minutes."]}}